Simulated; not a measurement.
{"formula": "In3(BF4)F2", "space_group": "Cmcm", "property": "phonon spectrum", "method": {"name": "harmonic phonons by finite displacements in r²SCAN+rVV10", "program": "Our DFT code for the forces and phonopy 4.13 for the interpolation, with our own scripts for the force constants and sums", "known_error": "In our tests of r²SCAN, 11 of 136 crystals with a measured structure had an imaginary mode, and in 7 crystals whose lowest mode was at 20i to 73i cm⁻¹, VASP's lay within 9 cm⁻¹ of it."}, "notes": ["The force constants are from frozen waves at 6 distinct wavevectors, on a superlattice that is at least 11 Å across.", "The LO–TO splitting is from Born charges and ε∞ found by perturbation theory in our DFT code with r²SCAN.", "The optical frequencies at Γ are without the shift of the longitudinal modes.", "The zone's boundary is listed only where a wave doubles the cell.", "The dispersion's lines are in the reciprocal axes of the conventional cell, and run from Γ up to the wave that doubles the primitive cell. A point with * is interpolated, which is least sure for the lowest branches, and can make a real mode imaginary. At ζ = 0 the longitudinal modes have their shift for that direction. A mode with * that lies below the lowest calculated one may be the interpolation's own error.", "A negative frequency is an imaginary one.", "Wavevectors q are in the reciprocal axes of the conventional cell. After ≡ comes the shortest equivalent one.", "The remaining notes are on the crystal's structure and ground state.", "The gap of a halide in r²SCAN+rVV10 is typically 25 to 35% too narrow, by our tests."], "caution": "Some of these results are doubtful; see the notes after them.", "structure": {"cell": {"a": 8.634, "b": 15.409, "c": 5.598}, "sites": [["In", "4c", 0, 0.0933, 0.25], ["In", "8g", 0.2529, 0.8801, 0.25], ["B", "4c", 0, 0.6374, 0.25], ["F", "8e", 0.1577, 0, 0], ["F", "8f", 0, 0.4159, 0.5444], ["F", "8g", 0.1334, 0.688, 0.25]], "relaxed_in": "r²SCAN+rVV10", "starting_structure": "a calculated one from the Alexandria database"}, "values": {"has_imaginary_modes": true, "most_imaginary_frequency_cm-1": -46, "most_imaginary_at": "q = (0, 0, 1/2)", "highest_frequency_cm-1": 1129, "optical_frequencies_at_gamma_cm-1": [-19, -16, 12, 26, 35, 36, 41, 42, 49, 55, 60, 60, 63, 65, 69, 71, 75, 75, 78, 79, 80, 80, 87, 98, 105, 110, 113, 113, 116, 136, 159, 164, 167, 170, 202, 220, 251, 252, 261, 342, 344, 352, 353, 502, 502, 514, 519, 523, 525, 764, 768, 984, 1008, 1034, 1048, 1093, 1105], "highest_longitudinal_frequency_at_gamma_cm-1": 1129, "frequencies_at_zone_boundary_cm-1": {"q = (0, 0, 1/2)": [-46, -46, -23, -23, 31, 31, 34, 34, 42, 42, 49, 49, 56, 56, 58, 58, 70, 70, 74, 74, 78, 78, 80, 80, 86, 86, 111, 111, 121, 121, 136, 136, 173, 173, 179, 179, 191, 191, 220, 220, 230, 230, 340, 340, 359, 359, 504, 504, 520, 520, 521, 521, 766, 766, 1013, 1013, 1040, 1040, 1094, 1094], "q = (1/2, 1/2, 1/2)": [-43, -43, 16, 16, 32, 32, 36, 36, 38, 38, 49, 49, 57, 57, 60, 60, 66, 66, 72, 72, 77, 77, 79, 79, 82, 82, 106, 106, 120, 120, 142, 142, 175, 175, 179, 179, 201, 201, 218, 218, 223, 223, 339, 339, 360, 360, 503, 503, 520, 520, 521, 521, 766, 766, 1008, 1008, 1044, 1044, 1097, 1097], "q = (1, 0, 1/2) ≡ (0, 1, 1/2)": [-37, -37, -16, -16, 30, 30, 32, 32, 36, 36, 46, 46, 54, 54, 58, 58, 66, 66, 73, 73, 74, 74, 85, 85, 91, 91, 109, 109, 121, 121, 137, 137, 176, 176, 182, 182, 194, 194, 217, 217, 228, 228, 339, 339, 359, 359, 504, 504, 519, 519, 521, 521, 766, 766, 1003, 1003, 1051, 1051, 1095, 1095], "q = (1, 0, 0) ≡ (0, 1, 0)": [-35, -19, -17, -9, 20, 22, 31, 34, 39, 42, 47, 56, 56, 58, 61, 61, 63, 64, 72, 72, 76, 78, 79, 80, 81, 98, 98, 106, 110, 113, 117, 120, 138, 159, 160, 170, 172, 202, 223, 244, 252, 323, 348, 350, 352, 353, 502, 503, 514, 519, 522, 525, 764, 768, 984, 1008, 1035, 1070, 1093, 1108], "q = (1/2, 1/2, 0)": [-14, -9, 11, 12, 19, 27, 29, 29, 38, 39, 44, 47, 52, 58, 61, 63, 66, 68, 70, 73, 76, 77, 78, 81, 96, 99, 103, 109, 111, 111, 115, 119, 137, 157, 170, 173, 179, 202, 221, 252, 254, 276, 336, 344, 352, 353, 502, 502, 514, 522, 525, 525, 764, 768, 984, 1008, 1034, 1054, 1107, 1122]}, "dispersion_cm-1": {"(ζ, 0, 0)": {"ζ = 0": [-19, -16, 0, 0, 0, 12, 26, 35, 36, 41, 42, 52, 55, 60, 60, 63, 65, 69, 71, 75, 75, 78, 79, 80, 87, 98, 105, 110, 113, 113, 116, 126, 136, 159, 164, 170, 187, 202, 220, 251, 252, 261, 342, 344, 352, 353, 502, 502, 514, 519, 525, 527, 764, 768, 984, 1008, 1034, 1048, 1105, 1129], "ζ = 1/2*": [-26, -10, -10, 15, 19, 29, 29, 35, 39, 39, 43, 44, 52, 58, 61, 64, 66, 67, 70, 74, 75, 77, 78, 81, 92, 99, 103, 109, 111, 114, 119, 120, 137, 157, 165, 173, 181, 202, 222, 251, 254, 275, 336, 343, 352, 353, 502, 503, 514, 522, 525, 525, 764, 768, 984, 1008, 1034, 1054, 1107, 1123], "ζ = 1": [-35, -19, -17, -9, 20, 22, 31, 34, 39, 42, 47, 56, 56, 58, 61, 61, 63, 64, 72, 72, 76, 78, 79, 80, 81, 98, 98, 106, 110, 113, 117, 120, 138, 159, 160, 170, 172, 202, 223, 244, 252, 323, 348, 350, 352, 353, 502, 503, 514, 519, 522, 525, 764, 768, 984, 1008, 1035, 1070, 1093, 1108]}, "(0, ζ, 0)": {"ζ = 0": [-19, -16, 0, 0, 0, 12, 26, 36, 41, 41, 42, 49, 55, 60, 60, 63, 65, 71, 75, 75, 78, 78, 79, 80, 81, 87, 98, 105, 110, 113, 113, 116, 136, 159, 164, 167, 170, 202, 220, 251, 256, 327, 342, 352, 353, 353, 502, 503, 514, 519, 523, 525, 764, 768, 984, 1008, 1048, 1057, 1093, 1105], "ζ = 1/2*": [-30, -17, -12, 15, 17, 18, 34, 34, 38, 41, 42, 53, 55, 58, 61, 63, 64, 69, 72, 73, 76, 77, 79, 80, 80, 92, 98, 106, 110, 113, 117, 117, 136, 160, 160, 170, 171, 202, 221, 248, 254, 325, 344, 352, 353, 353, 502, 503, 514, 519, 522, 525, 764, 768, 984, 1008, 1040, 1065, 1093, 1106], "ζ = 1": [-35, -19, -17, -9, 20, 22, 31, 34, 39, 42, 47, 56, 56, 58, 61, 61, 63, 64, 72, 72, 76, 78, 79, 80, 81, 98, 98, 106, 110, 113, 117, 120, 138, 159, 160, 170, 172, 202, 223, 244, 252, 323, 348, 350, 352, 353, 502, 503, 514, 519, 522, 525, 764, 768, 984, 1008, 1035, 1070, 1093, 1108]}, "(0, 0, ζ)": {"ζ = 0": [-19, -16, 0, 0, 0, 12, 26, 35, 37, 41, 42, 49, 55, 60, 62, 63, 65, 69, 71, 75, 75, 78, 80, 80, 87, 91, 98, 105, 113, 113, 116, 136, 157, 164, 167, 170, 197, 202, 220, 251, 252, 261, 342, 344, 352, 353, 502, 502, 515, 519, 523, 525, 764, 768, 1008, 1020, 1034, 1048, 1093, 1105], "ζ = 1/4*": [-40, -21, -18, 7, 17, 23, 36, 38, 42, 44, 44, 44, 53, 54, 62, 63, 67, 72, 72, 73, 75, 77, 80, 80, 86, 88, 107, 113, 116, 122, 124, 129, 155, 164, 165, 176, 207, 208, 222, 233, 234, 248, 341, 342, 355, 358, 503, 503, 518, 519, 522, 524, 765, 768, 1010, 1017, 1036, 1045, 1093, 1100], "ζ = 5/12*": [-49, -37, -23, -22, 24, 29, 34, 40, 42, 45, 47, 51, 54, 55, 57, 59, 70, 71, 74, 74, 77, 77, 79, 82, 84, 87, 110, 112, 119, 123, 131, 138, 165, 171, 172, 180, 195, 206, 219, 220, 225, 236, 340, 341, 358, 360, 504, 504, 520, 520, 520, 523, 766, 767, 1012, 1014, 1038, 1042, 1093, 1096], "ζ = 1/2": [-46, -46, -23, -23, 31, 31, 34, 34, 42, 42, 49, 49, 56, 56, 58, 58, 70, 70, 74, 74, 78, 78, 80, 80, 86, 86, 111, 111, 121, 121, 136, 136, 173, 173, 179, 179, 191, 191, 220, 220, 230, 230, 340, 340, 359, 359, 504, 504, 520, 520, 521, 521, 766, 766, 1013, 1013, 1040, 1040, 1094, 1094]}}, "density_of_states": {"bin_width_cm-1": 100, "percent_of_modes": [38, 18, 8, 7, 0, 10, 0, 3, 0, 1, 8, 2], "percent_imaginary": 5.0}, "mean_frequency_cm-1": null, "zero_point_energy_meV_per_atom": null, "vibrational_entropy_J_per_K_mol_atoms": null, "isochoric_heat_capacity_J_per_K_mol_atoms": null}, "ground_state": {"method": "r²SCAN+rVV10", "program": "our DFT code", "energy_above_hull_meV_per_atom": 74, "magnetic_order": "none"}, "notes_on_the_results": {"notes": ["There are imaginary modes at 6 of the 6 wavevectors that were calculated. The lowest calculated mode is 46i cm⁻¹ at q = (0, 0, 1/2). It has 66% of its kinetic energy on F and 31% on In. F moves furthest. So the crystal would distort at 0 K, unless zero-point motion prevents it. Heat can make such a structure stable, which harmonic phonons can't show.", "The sums over the modes don't count as values, since they need every mode to be real. With every imaginary mode, which is 5.0% of all, taken as a real one of the same size, the sums over the zone give a mean frequency of 273 cm⁻¹, a zero-point energy of 50.9 meV per atom, and at 298 K an entropy of 37.7 and a heat capacity of 20.6 J/(K·mol of atoms). The lowest gap in the spectrum runs from 327 to 335 cm⁻¹."]}, "run_times": {"this_property": ["Our DFT code, r²SCAN+rVV10 single point (20 atoms, 72 k-points): 17 s on 4 vCPUs (AMD EPYC).", "Our DFT code, r²SCAN+rVV10 single point, 81 runs: from 8 s (20 atoms, 72 k-points) to 59 s (40 atoms, 36 k-points) on 16 vCPUs, summing to 30 min.", "Our DFT code, r²SCAN DFPT permittivity and Born charges with their ground state (20 atoms, 48 k-points, further k-points of its own for the field's response): 24 s on 16 vCPUs (AMD EPYC).", "phonopy, phonon spectrum and thermal properties from given force constants (20 atoms): 5 s on 4 vCPUs (AMD EPYC).", "phonopy, phonon density of states from given force constants (20 atoms): 3 s on 4 vCPUs (AMD EPYC).", "phonopy, phonon dispersion from given force constants (20 atoms): 2 s on 4 vCPUs (AMD EPYC).", "Together these used 8.2 vCPU-hours."]}}